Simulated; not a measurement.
{"formula": "Cd2TeSe", "space_group": "R3m", "property": "Bader charges", "method": {"name": "r²SCAN+rVV10, with Bader's analysis of the density", "program": "our DFT code", "known_error": "In our tests on over 100 crystals, our DFT code's and VASP's mean charges of an element differed by 0.01 e in the median, and by about 0.3 e at most, in perchlorates, where our DFT code's match a calculation with all the electrons."}, "notes": ["Sites are numbered by element in the order of the structure's list, and are given only where an element's atoms differ by 0.05 e or more.", "A Bader charge is not an oxidation state: in a salt it's usually smaller, and in an alloy it also counts how the atoms share the space.", "Our own script averages the atoms' charges, and gives any maximum of the density on a bond between two like atoms of a non-metal or metalloid to those atoms.", "The values leave out spin–orbit coupling.", "The remaining notes are on the crystal's structure and ground state.", "Without spin–orbit coupling, a narrow gap in r²SCAN+rVV10 of a compound of Sb, Te, Hg or Tl can be too wide as well as too narrow.", "With spin–orbit coupling a gap in r²SCAN+rVV10 is usually too narrow, so it needn't be nearer the real one than the gap without."], "values": {"mean_charges_e": {"Cd": 0.71, "Te": -0.61, "Se": -0.81}, "charges_of_unlike_sites_e": {"Cd1": 0.64, "Cd2": 0.78}, "mean_basin_volumes_Å3": {"Cd": 23.4, "Te": 42.8, "Se": 36.1}}, "structure": {"cell": {"a": 4.462, "c": 21.862}, "sites": [["Cd", "3a", 0, 0, 0], ["Cd", "3a", 0, 0, 0.4894], ["Te", "3a", 0, 0, 0.6184], ["Se", "3a", 0, 0, 0.1207]], "relaxed_in": "r²SCAN+rVV10", "starting_structure": "a calculated one from the Alexandria database"}, "ground_state": {"method": "r²SCAN+rVV10", "program": "our DFT code", "energy_above_hull_meV_per_atom": 19, "magnetic_order": "none"}, "run_times": {"this_property": ["Our DFT code, r²SCAN+rVV10 single point with Bader charges (4 atoms, 338 k-points): 15 s on 4 vCPUs (AMD EPYC)."]}}